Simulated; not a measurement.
{"series": "Lone atoms going under Ni(111)", "what_changes": "the guest", "about": "These values are gathered from the members' own records, and the series may have further members that aren't given here. A pair of members is compared in the methods that have both. The methods disagree on it if two put it in opposite orders, each by more than any stated margin, and it's otherwise too close to tell if one is within that margin. Signs are counted likewise. A percentage is null where the mean size is within the margin. Agreement between methods doesn't show that they're right.", "quantities": [{"quantity": "the shallow state's energy over that on the face, in eV", "methods_and_checks": ["Plane-wave PAW DFT in VASP 6.6.1, with its usual datasets at 450 eV. rev-vdW-DF2 made the structures, from the proposals of the learned potential PET-MAD. RPBE, BEEF-vdW and r²SCAN+rVV10 are single points on those, with all lengths scaled to each one's own lattice. The face is an ideal one, in a small cell with no other defect, and energies are electronic unless they say otherwise. The shallow zone is the first 2 to 3 Å under the face, and the deep one the next as many. The values are for one atom going under, while any others stay on the face. Our check against measurements, mostly quoted ones, had only lone atoms in pure metals, with no halogen and only two on a lattice site. It added the interstitials' zero-point energies. For the deepest H's energy against the enthalpy of solution in the bulk, in 14 cases (H), rev-vdW-DF2 was off by a mean 0.11 eV (24% of their mean size), and by 21% in the changes between them, which met our mark. The first figure is 42% in RPBE, 52% in BEEF-vdW and 23% in r²SCAN+rVV10. For the face's state against the deepest, beside the enthalpy of segregation, in 15 cases (C, S, Si and H), rev-vdW-DF2 was off by a mean 0.29 eV (23% of their mean size), and by 56% in the changes between them, which missed our mark. The first figure is 25% in RPBE, 25% in BEEF-vdW and 30% in r²SCAN+rVV10. Those on a lattice site were off by 0.70 eV (50%) and 0.75 eV (79%), against measurements that we had marked beforehand as weak. For the barriers against measured ones, most of which are of diffusion in the bulk and were set beside the inner hop's, in 15 cases (C, H, N and O), rev-vdW-DF2 was off by a mean 0.24 eV (18% of their mean size), and by 34% in the changes between them, which missed our mark. The first figure is 17% in RPBE, 19% in BEEF-vdW and 19% in r²SCAN+rVV10."], "members": [{"member": "H", "rev-vdW-DF2": 0.68, "RPBE": 0.64, "BEEF-vdW": 0.66, "r²SCAN+rVV10": 0.76}, {"member": "B", "rev-vdW-DF2": -0.56, "RPBE": -0.63, "BEEF-vdW": -0.64, "r²SCAN+rVV10": -0.33}, {"member": "C", "rev-vdW-DF2": -0.56, "RPBE": -0.47, "BEEF-vdW": -0.49, "r²SCAN+rVV10": -0.37}, {"member": "N", "rev-vdW-DF2": 0.55, "RPBE": 0.73, "BEEF-vdW": 0.67, "r²SCAN+rVV10": 0.76}, {"member": "O", "rev-vdW-DF2": 2.35, "RPBE": 2.46, "BEEF-vdW": 2.34, "r²SCAN+rVV10": 2.55}], "agreement": {"margin": 0.05, "all methods": {"on_each_member's_sign": {"agree": 5, "disagree": 0}, "on_each_pair's_order": {"agree": 8, "disagree": 1, "too_close_to_tell": 1}}, "RPBE against rev-vdW-DF2": {"on_each_member's_sign": {"agree": 5, "disagree": 0}, "on_each_pair's_order": {"agree": 8, "disagree": 1, "too_close_to_tell": 1}, "mean_difference": 0.054, "mean_absolute_difference_as_percent_of_the_mean_size": 10.4, "mean_absolute_difference_in_changes_between_members_as_percent_of_their_mean_size": 9.2}, "BEEF-vdW against rev-vdW-DF2": {"on_each_member's_sign": {"agree": 5, "disagree": 0}, "on_each_pair's_order": {"agree": 8, "disagree": 0, "too_close_to_tell": 2}, "mean_difference": 0.016, "mean_absolute_difference_as_percent_of_the_mean_size": 6.4, "mean_absolute_difference_in_changes_between_members_as_percent_of_their_mean_size": 6.9}, "r²SCAN+rVV10 against rev-vdW-DF2": {"on_each_member's_sign": {"agree": 5, "disagree": 0}, "on_each_pair's_order": {"agree": 8, "disagree": 0, "too_close_to_tell": 2}, "mean_difference": 0.182, "mean_absolute_difference_as_percent_of_the_mean_size": 19.4, "mean_absolute_difference_in_changes_between_members_as_percent_of_their_mean_size": 4.5}}}, {"quantity": "the deep state's energy over that on the face, in eV", "methods_and_checks": ["Plane-wave PAW DFT in VASP 6.6.1, with its usual datasets at 450 eV. rev-vdW-DF2 made the structures, from the proposals of the learned potential PET-MAD. RPBE, BEEF-vdW and r²SCAN+rVV10 are single points on those, with all lengths scaled to each one's own lattice. The face is an ideal one, in a small cell with no other defect, and energies are electronic unless they say otherwise. The shallow zone is the first 2 to 3 Å under the face, and the deep one the next as many. The values are for one atom going under, while any others stay on the face. Our check against measurements, mostly quoted ones, had only lone atoms in pure metals, with no halogen and only two on a lattice site. It added the interstitials' zero-point energies. For the deepest H's energy against the enthalpy of solution in the bulk, in 14 cases (H), rev-vdW-DF2 was off by a mean 0.11 eV (24% of their mean size), and by 21% in the changes between them, which met our mark. The first figure is 42% in RPBE, 52% in BEEF-vdW and 23% in r²SCAN+rVV10. For the face's state against the deepest, beside the enthalpy of segregation, in 15 cases (C, S, Si and H), rev-vdW-DF2 was off by a mean 0.29 eV (23% of their mean size), and by 56% in the changes between them, which missed our mark. The first figure is 25% in RPBE, 25% in BEEF-vdW and 30% in r²SCAN+rVV10. Those on a lattice site were off by 0.70 eV (50%) and 0.75 eV (79%), against measurements that we had marked beforehand as weak. For the barriers against measured ones, most of which are of diffusion in the bulk and were set beside the inner hop's, in 15 cases (C, H, N and O), rev-vdW-DF2 was off by a mean 0.24 eV (18% of their mean size), and by 34% in the changes between them, which missed our mark. The first figure is 17% in RPBE, 19% in BEEF-vdW and 19% in r²SCAN+rVV10."], "members": [{"member": "H", "rev-vdW-DF2": 0.71, "RPBE": 0.66, "BEEF-vdW": 0.68, "r²SCAN+rVV10": 0.75}, {"member": "B", "rev-vdW-DF2": -0.24, "RPBE": -0.36, "BEEF-vdW": -0.36, "r²SCAN+rVV10": -0.1}, {"member": "C", "rev-vdW-DF2": -0.24, "RPBE": -0.19, "BEEF-vdW": -0.21, "r²SCAN+rVV10": -0.12}, {"member": "N", "rev-vdW-DF2": 0.94, "RPBE": 1.08, "BEEF-vdW": 1.02, "r²SCAN+rVV10": 1.08}, {"member": "O", "rev-vdW-DF2": 2.84, "RPBE": 2.91, "BEEF-vdW": 2.81, "r²SCAN+rVV10": 3.01}, {"member": "F", "note": "The deep state has one of the film's atoms 1.5 Å off its site, so its energy includes that rearrangement.", "rev-vdW-DF2": 4.28, "RPBE": 4.23, "BEEF-vdW": 4.1, "r²SCAN+rVV10": 4.65}], "agreement": {"margin": 0.05, "all methods": {"on_each_member's_sign": {"agree": 6, "disagree": 0}, "on_each_pair's_order": {"agree": 14, "disagree": 0, "too_close_to_tell": 1}}, "RPBE against rev-vdW-DF2": {"on_each_member's_sign": {"agree": 6, "disagree": 0}, "on_each_pair's_order": {"agree": 14, "disagree": 0, "too_close_to_tell": 1}, "mean_difference": 0.00667, "mean_absolute_difference_as_percent_of_the_mean_size": 5.2, "mean_absolute_difference_in_changes_between_members_as_percent_of_their_mean_size": 5.5}, "BEEF-vdW against rev-vdW-DF2": {"on_each_member's_sign": {"agree": 6, "disagree": 0}, "on_each_pair's_order": {"agree": 14, "disagree": 0, "too_close_to_tell": 1}, "mean_difference": -0.0417, "mean_absolute_difference_as_percent_of_the_mean_size": 5.1, "mean_absolute_difference_in_changes_between_members_as_percent_of_their_mean_size": 5.5}, "r²SCAN+rVV10 against rev-vdW-DF2": {"on_each_member's_sign": {"agree": 6, "disagree": 0}, "on_each_pair's_order": {"agree": 14, "disagree": 0, "too_close_to_tell": 1}, "mean_difference": 0.163, "mean_absolute_difference_as_percent_of_the_mean_size": 10.6, "mean_absolute_difference_in_changes_between_members_as_percent_of_their_mean_size": 5.6}}}, {"quantity": "the barrier from the face to the shallow state, in eV", "methods_and_checks": ["Plane-wave PAW DFT in VASP 6.6.1, with its usual datasets at 450 eV. rev-vdW-DF2 made the structures, from the proposals of the learned potential PET-MAD. RPBE, BEEF-vdW and r²SCAN+rVV10 are single points on those, with all lengths scaled to each one's own lattice. The face is an ideal one, in a small cell with no other defect, and energies are electronic unless they say otherwise. The shallow zone is the first 2 to 3 Å under the face, and the deep one the next as many. The values are for one atom going under, while any others stay on the face. Our check against measurements, mostly quoted ones, had only lone atoms in pure metals, with no halogen and only two on a lattice site. It added the interstitials' zero-point energies. For the deepest H's energy against the enthalpy of solution in the bulk, in 14 cases (H), rev-vdW-DF2 was off by a mean 0.11 eV (24% of their mean size), and by 21% in the changes between them, which met our mark. The first figure is 42% in RPBE, 52% in BEEF-vdW and 23% in r²SCAN+rVV10. For the face's state against the deepest, beside the enthalpy of segregation, in 15 cases (C, S, Si and H), rev-vdW-DF2 was off by a mean 0.29 eV (23% of their mean size), and by 56% in the changes between them, which missed our mark. The first figure is 25% in RPBE, 25% in BEEF-vdW and 30% in r²SCAN+rVV10. Those on a lattice site were off by 0.70 eV (50%) and 0.75 eV (79%), against measurements that we had marked beforehand as weak. For the barriers against measured ones, most of which are of diffusion in the bulk and were set beside the inner hop's, in 15 cases (C, H, N and O), rev-vdW-DF2 was off by a mean 0.24 eV (18% of their mean size), and by 34% in the changes between them, which missed our mark. The first figure is 17% in RPBE, 19% in BEEF-vdW and 19% in r²SCAN+rVV10."], "members": [{"member": "H", "rev-vdW-DF2": 0.79, "RPBE": 0.73, "BEEF-vdW": 0.75, "r²SCAN+rVV10": 0.83}, {"member": "B", "rev-vdW-DF2": 0.93, "RPBE": 0.82, "BEEF-vdW": 0.84, "r²SCAN+rVV10": 1.13}, {"member": "C", "rev-vdW-DF2": 0.73, "RPBE": 0.67, "BEEF-vdW": 0.71, "r²SCAN+rVV10": 0.88}, {"member": "N", "rev-vdW-DF2": 1.09, "RPBE": 1.23, "BEEF-vdW": 1.14, "r²SCAN+rVV10": 1.25}], "agreement": {"margin": 0.05, "all methods": {"on_each_member's_sign": {"agree": 4, "disagree": 0}, "on_each_pair's_order": {"agree": 5, "disagree": 0, "too_close_to_tell": 1}}, "RPBE against rev-vdW-DF2": {"on_each_member's_sign": {"agree": 4, "disagree": 0}, "on_each_pair's_order": {"agree": 6, "disagree": 0}, "mean_difference": -0.0225, "mean_absolute_difference_as_percent_of_the_mean_size": 10.5, "mean_absolute_difference_in_changes_between_members_as_percent_of_their_mean_size": 61.5}, "BEEF-vdW against rev-vdW-DF2": {"on_each_member's_sign": {"agree": 4, "disagree": 0}, "on_each_pair's_order": {"agree": 5, "disagree": 0, "too_close_to_tell": 1}, "mean_difference": -0.025, "mean_absolute_difference_as_percent_of_the_mean_size": 5.6, "mean_absolute_difference_in_changes_between_members_as_percent_of_their_mean_size": 36.1}, "r²SCAN+rVV10 against rev-vdW-DF2": {"on_each_member's_sign": {"agree": 4, "disagree": 0}, "on_each_pair's_order": {"agree": 5, "disagree": 0, "too_close_to_tell": 1}, "mean_difference": 0.137, "mean_absolute_difference_as_percent_of_the_mean_size": 15.5, "mean_absolute_difference_in_changes_between_members_as_percent_of_their_mean_size": 40.2}}}, {"quantity": "the barrier from the shallow state to the deep state, in eV", "methods_and_checks": ["Plane-wave PAW DFT in VASP 6.6.1, with its usual datasets at 450 eV. rev-vdW-DF2 made the structures, from the proposals of the learned potential PET-MAD. RPBE, BEEF-vdW and r²SCAN+rVV10 are single points on those, with all lengths scaled to each one's own lattice. The face is an ideal one, in a small cell with no other defect, and energies are electronic unless they say otherwise. The shallow zone is the first 2 to 3 Å under the face, and the deep one the next as many. The values are for one atom going under, while any others stay on the face. Our check against measurements, mostly quoted ones, had only lone atoms in pure metals, with no halogen and only two on a lattice site. It added the interstitials' zero-point energies. For the deepest H's energy against the enthalpy of solution in the bulk, in 14 cases (H), rev-vdW-DF2 was off by a mean 0.11 eV (24% of their mean size), and by 21% in the changes between them, which met our mark. The first figure is 42% in RPBE, 52% in BEEF-vdW and 23% in r²SCAN+rVV10. For the face's state against the deepest, beside the enthalpy of segregation, in 15 cases (C, S, Si and H), rev-vdW-DF2 was off by a mean 0.29 eV (23% of their mean size), and by 56% in the changes between them, which missed our mark. The first figure is 25% in RPBE, 25% in BEEF-vdW and 30% in r²SCAN+rVV10. Those on a lattice site were off by 0.70 eV (50%) and 0.75 eV (79%), against measurements that we had marked beforehand as weak. For the barriers against measured ones, most of which are of diffusion in the bulk and were set beside the inner hop's, in 15 cases (C, H, N and O), rev-vdW-DF2 was off by a mean 0.24 eV (18% of their mean size), and by 34% in the changes between them, which missed our mark. The first figure is 17% in RPBE, 19% in BEEF-vdW and 19% in r²SCAN+rVV10."], "members": [{"member": "H", "rev-vdW-DF2": 0.48, "RPBE": 0.46, "BEEF-vdW": 0.46, "r²SCAN+rVV10": 0.51}, {"member": "B", "rev-vdW-DF2": 1.75, "RPBE": 1.69, "BEEF-vdW": 1.67, "r²SCAN+rVV10": 1.83}, {"member": "C", "rev-vdW-DF2": 2.25, "RPBE": 2.08, "BEEF-vdW": 2.1, "r²SCAN+rVV10": 2.26}, {"member": "N", "rev-vdW-DF2": 2.03, "RPBE": 1.83, "BEEF-vdW": 1.86, "r²SCAN+rVV10": 2.06}, {"member": "O", "rev-vdW-DF2": 1.74, "RPBE": 1.56, "BEEF-vdW": 1.62, "r²SCAN+rVV10": 1.65}], "agreement": {"margin": 0.05, "all methods": {"on_each_member's_sign": {"agree": 5, "disagree": 0}, "on_each_pair's_order": {"agree": 9, "disagree": 0, "too_close_to_tell": 1}}, "RPBE against rev-vdW-DF2": {"on_each_member's_sign": {"agree": 5, "disagree": 0}, "on_each_pair's_order": {"agree": 9, "disagree": 0, "too_close_to_tell": 1}, "mean_difference": -0.126, "mean_absolute_difference_as_percent_of_the_mean_size": 7.6, "mean_absolute_difference_in_changes_between_members_as_percent_of_their_mean_size": 12.5}, "BEEF-vdW against rev-vdW-DF2": {"on_each_member's_sign": {"agree": 5, "disagree": 0}, "on_each_pair's_order": {"agree": 9, "disagree": 0, "too_close_to_tell": 1}, "mean_difference": -0.108, "mean_absolute_difference_as_percent_of_the_mean_size": 6.5, "mean_absolute_difference_in_changes_between_members_as_percent_of_their_mean_size": 9.7}, "r²SCAN+rVV10 against rev-vdW-DF2": {"on_each_member's_sign": {"agree": 5, "disagree": 0}, "on_each_pair's_order": {"agree": 9, "disagree": 0, "too_close_to_tell": 1}, "mean_difference": 0.012, "mean_absolute_difference_as_percent_of_the_mean_size": 2.9, "mean_absolute_difference_in_changes_between_members_as_percent_of_their_mean_size": 9.4}}}]}